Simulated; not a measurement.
{"formula": "BaGd2O4", "space_group": "Pnma", "property": "band gap and magnetic moments under pressure", "method": {"name": "r²SCAN, from cells of slightly less and more volume with the shape and atoms relaxed, at 0 K", "program": "dft", "known_error": "In our tests of r²SCAN on nine mostly stiff crystals without moments, the gap's dE/d ln V was on average 1.0 eV from the measured one and its dE/dP 7 meV per GPa, though a soft crystal's error per GPa can be many times that, and those tests say nothing of a magnet's slopes."}, "notes": ["The remaining notes are on the crystal's structure and ground state.", "The gap in r²SCAN is typically 20 to 30% too narrow, by our tests.", "r²SCAN can choose the wrong magnetic order, or give one to a crystal that really has none."], "caution": "Some of these results are doubtful; see the notes after them.", "values": {"gap_slope_with_pressure_meV_per_GPa": -4.5, "gap_slope_with_log_volume_eV": 0.52, "least_direct_gap_slope_with_log_volume_eV": 0.52, "log_moment_slope_with_log_volume": 0.02, "hydrostatic_bulk_modulus_GPa": 115}, "structure": {"cell": {"a": 10.5, "b": 3.514, "c": 12.259}, "sites": [["Ba", "4c", 0.2475, 0.25, 0.1483], ["Gd", "4c", 0.076, 0.25, 0.3887], ["Gd", "4c", 0.0773, 0.25, 0.8897], ["O", "4c", 0.071, 0.25, 0.575], ["O", "4c", 0.2897, 0.25, 0.8361], ["O", "4c", 0.3816, 0.25, 0.5187], ["O", "4c", 0.4826, 0.25, 0.2829]], "relaxed_in": "r²SCAN", "starting_structure": "a calculated one from the Materials Project"}, "ground_state": {"method": "r²SCAN", "program": "dft", "energy_above_hull_meV_per_atom": 0, "band_gap_eV": 3.64, "magnetic_order": "antiferromagnetic"}, "notes_on_the_results": {"notes": ["With 2% less and more volume (steps of 0.02 in ln V), and the shape and atoms relaxed, in the same magnetic order, the pressure changes by +2.38 and −2.22 GPa, which is a bulk modulus of 115 GPa. Each 1% of volume changes a by 0.44%, b by 0.23% and c by 0.33%.", "The r²SCAN gap changes by −12 meV when squeezed and by +8 meV when stretched, so dE/d ln V is 0.52 eV and dE/dP is −4.5 meV per GPa.", "The gap stays direct, so the least direct gap has nearly the same slope.", "The integral of the spin density's size, which is 2.02 μB per atom, changes by −0.04% when squeezed and by +0.04% when stretched, so d ln m/d ln V is 0.02.", "A slope of under 1 eV in the volume is within the method's error, so even its sign is unsure.", "The remaining notes are on the crystal's structure and ground state.", "An estimate puts this formula's other structure higher. It rests on a stored DFT result in the DFT code's r²SCAN."]}, "run_times": {"this_property": ["r²SCAN relaxation in a fixed cell, 6 runs (28 atoms, 108 k-points, spin-polarised): from 2.4 min (3 steps) to 6.6 min (7 steps) on 16 vCPUs (AMD EPYC), summing to 26 min.", "r²SCAN single point with band energies, 3 runs (28 atoms, 108 k-points, spin-polarised): from 82 s (bands at 36 k-points) to 94 s (bands at 28 k-points) on 16 vCPUs (AMD EPYC), summing to 4.5 min.", "Together these used 8.3 vCPU-hours."]}}